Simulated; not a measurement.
{"formula": "V2CuAl3", "space_group": "P6_3/mmc", "property": "Bader charges", "method": {"name": "r²SCAN, with Bader's analysis of the density", "program": "our DFT code", "known_error": "In our tests on over 100 crystals, our DFT code's and VASP's mean charges of an element differed by 0.01 e in the median, and by about 0.3 e at most, in perchlorates, where our DFT code's match a calculation with all the electrons."}, "notes": ["A Bader charge is not an oxidation state: in a salt it's usually smaller, and in an alloy it also counts how the atoms share the space.", "Our own script averages the atoms' charges, and gives any maximum of the density on a bond between two like atoms of a non-metal or metalloid to those atoms.", "The remaining notes are on the crystal's structure and ground state.", "r²SCAN can choose the wrong magnetic order, or give one to a crystal that really has none."], "caution": "Some of these results are doubtful; see the notes after them.", "structure": {"cell": {"a": 5.068, "c": 7.724}, "sites": [["V", "4f", "1/3", "2/3", 0.0706], ["Cu", "2a", 0, 0, 0], ["Al", "6h", 0.8307, 0.6614, 0.25]], "relaxed_in": "r²SCAN", "starting_structure": "a calculated one from the Alexandria database"}, "values": {"mean_charges_e": {"V": 0.59, "Cu": -2.71, "Al": null}, "mean_basin_volumes_Å3": {"V": 13.6, "Cu": 22.6, "Al": 10.4}, "electrons_outside_the_atoms_per_formula_unit": null}, "ground_state": {"method": "r²SCAN", "program": "our DFT code", "energy_above_hull_meV_per_atom": 0, "magnetic_order": "antiferromagnetic"}, "notes_on_the_results": {"notes": ["The density has maxima away from the nuclei, whose 1.14 electrons per formula unit belong to no atom.", "Some are so faint that a small change of the density could remove them. Al has +0.89 e with them and about +0.51 without, so its charge is not settled.", "The basins leave out 6% of the cell, where the density is under 0.001 electrons per bohr³ or belongs to no atom.", "The remaining notes are on the crystal's structure and ground state.", "Calculated moments can open a gap as narrow as this crystal's in one that is really a metal, as r²SCAN's do in TaSe₂, though a real gap may also be wider."]}, "run_times": {"this_property": ["Our DFT code, r²SCAN single point with Bader charges (12 atoms, 320 k-points, spin-polarised): 2.9 min on 4 vCPUs (Intel Xeon)."]}}